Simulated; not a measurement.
{"film": "amorphous Ga₂O₃", "defect": "one H in an oxygen vacancy", "method": "Plane-wave PAW DFT in VASP 6.6.1, with the potentials In_d, Ga_d_GW, Zn, O and H, at 450 eV, in a periodic amorphous cell of about 72 metal atoms, made self-consistent at the one k-point (¼, ¼, ¼). Each run begins with a rough one in PBEsol, which in a charged cell gives a BRMIX warning, as it starts from neutral atoms. Every run is a single point at a structure that r²SCAN relaxed in our DFT code, in a cell that a learned potential had quenched. A defect's structure is a minimum from a search about one site. It needn't be the lowest there, nor its charge the stable one. The cell has one defect for about 100 O, and a uniform background cancels any charge. Its O are matched to the perfect film's by the least movement, which also names any vacant site, and a distance from the defect is from the nearest of that site and its H. r²SCAN and LAK are meta-GGAs, and HSE06 is a screened hybrid. A hyperfine coupling, as ESR or ENDOR sees it, is between the cell's one unpaired electron and a nucleus, with the atoms at rest, scalar relativity and no spin–orbit coupling. It has an isotropic (Fermi contact) part and a dipolar one, and its principal values include both. The core's polarisation is included for O, and left out for the metals. The nuclear g-factors are 5.586 for ¹H, −0.758 for ¹⁷O, 1.231 for ¹¹⁵In, 1.344 for ⁶⁹Ga and 0.350 for ⁶⁷Zn, from PySCF's table. An atom's spin is that within its own sphere, so the atoms' spins add up to less than one, and H's small sphere holds only about 37% of a neutral H atom's. The spread is the share of the atoms over which the spin lies, by the participation ratio of their spins' sizes. The pattern's standard deviation is that in field of all the ESR lines together, resolved splittings included, from the couplings of all the cell's In, Ga and H, taken as those isotopes, over all directions, at a g of 2 and in a much greater field. It isn't one line's width, and where one nucleus gives most of it, ESR may see separate lines. In, Ga and Zn count as bonded to O within 2.65, 2.35 and 2.5 Å, and to H within 2.45, 2.2 and 2.25, and H to O within 1.3.", "film's_making": "The film is modelled by 8 cubic, periodic and stoichiometric cells of 180 atoms, with no surface and no hydrogen of their own. A learned potential cooled each from a melt, at 10 K/ps from 1,900 to 700 K, at no pressure. r²SCAN relaxed the cells to zero pressure, though a cube keeps a shear stress of about 1 GPa, and aged them: it put a vacancy (neutral, and +2) or a proton at each O, or a hydride beside each metal atom, relaxed, undid that and relaxed again, and kept any form that was over 0.04 eV lower with no O–O or metal–metal bond. A wider search can still find lower ones. A sputtered or ALD film isn't made so, and its structure may differ.", "known_errors": "Such a form is almost never the stable one, and many sites have none. Of about 2,100, 99% lay over the mean of the two neighbouring charges in HSE06, and a neutral H atom by 1.7 to 3.2 eV. In eight small radicals in r²SCAN, each element's largest principal values were on average within 3% of those of PySCF with all electrons. In another, whose spin lies in a p orbital of O, r²SCAN's isotropic part there was 50% too large, and HSE06's 4%. At a Zn with spin in its d shell, the core's term that is left out can exceed the isotropic coupling. In six defects' cells in r²SCAN, four k-points moved the largest isotropic coupling by at most 3%, though in three the gap closed, so a larger cell, which wasn't tried, might not hold the electron so. LAK's and HSE06's values are at r²SCAN's structure, and would differ at their own. No second code has repeated a film.", "lab_check": "Against the largest principal values at ten nuclei, of interstitial Zn in ZnSe, H in CaF₂, muonium in MgO and the radicals ZnH, GaO and InO, HSE06's median miss was 5%, with eight within 30%, which passes our bars of 15% and three quarters. r²SCAN's was 5%, and LAK's 6%. But the only Ga and In among them, in GaO and InO, were 46 and 68% too small in HSE06, 30 and 44% in r²SCAN, and 10 and 12% in LAK. We found no measured coupling of a vacancy, or in a film.", "series": "Hyperfine couplings: single H atoms in oxygen vacancies in amorphous Ga₂O₃", "cell": {"name": "cell 7, site 179", "atoms_with_no_defect": "Ga72 O108", "side_Å": 12.8, "film's_density_g/cm³": 5.26}, "charge": "0", "hydrogen_is": "H on metal", "metals_about_the_vacant_site_in_the_perfect_film": "Ga3", "atoms_within_4_Å_of_the_defect_or_described_below,_by_their_numbers_in_this_cell,_xyz_in_Å": "the vacant site: 1.76 -1.23 2.09; H 179: 0.00 0.00 0.00; Ga 36: 2.05 -0.12 2.40; Ga 48: 1.43 0.30 -0.53; Ga 65: 0.11 -1.95 2.30; O 90: 2.78 -0.41 0.70; O 95: 1.44 -3.07 1.39; Ga 59: 2.81 -2.27 0.13; O 99: 1.44 -1.77 -1.07; O 137: -2.43 0.65 -0.47; O 157: 0.63 -2.06 4.25; O 156: 3.58 -0.02 3.44; O 169: -0.98 -0.44 2.39; Ga 0: -0.28 -2.32 -1.20; O 167: -0.35 1.87 -1.84; O 130: 1.55 2.17 0.15; O 96: 1.21 1.51 2.76; O 101: 3.90 -3.19 1.41; O 123: -2.05 -2.00 -0.83; Ga 38: -2.67 0.41 1.36; O 114: -0.59 -1.19 -2.76; Ga 58: 2.55 -4.30 2.33; O 110: 2.19 0.49 -2.28; Ga 55: 2.21 -2.64 5.06; O 152: -1.04 -3.10 1.41; Ga 5: -2.18 2.19 -1.60; Ga 69: -2.91 -0.61 -1.81; Ga 54: 0.95 -0.34 -3.34; O 74: 3.08 -3.85 4.03; Ga 25: 0.79 3.30 -1.05; Ga 52: -0.57 1.17 3.41; Ga 71: 5.05 0.33 2.40; O 127: -2.04 1.86 2.41; O 149: 3.26 -1.28 5.76; Ga 47: 2.24 2.79 1.76; Ga 68: -0.79 -1.51 5.33", "electrons": "one more than O²⁻, OH⁻, H⁻ and H₂ need", "spin's_spread": {"r²SCAN": 0.034, "LAK": 0.034, "HSE06": 0.032}, "atom_with_the_most_spin_in_its_sphere": {"r²SCAN": "Ga 36", "LAK": "Ga 36", "HSE06": "Ga 36"}, "nuclei,_which_are_any_H_and_the_atoms_with_the_most_spin_or_contact_density": [{"nucleus": "¹H of atom 179", "neighbours_(and_how_many_O_each_metal_has)": "Ga at 1.55 Å (4 O); nearest O at 2.52 and 2.56 Å", "spin_in_s,_p_and_d": {"r²SCAN": "0.005 0.000 0.000", "LAK": "0.004 0.000 0.000", "HSE06": "0.004 0.000 0.000"}, "isotropic_coupling_MHz": {"r²SCAN": 19.1, "LAK": 16.3, "HSE06": 15.1}, "principal_values_MHz": {"r²SCAN": [16.8, 18.1, 22.3], "LAK": [14.1, 15.3, 19.7], "HSE06": [12.7, 13.9, 18.7]}}, {"nucleus": "⁶⁹Ga of atom 36", "neighbours": "O at 1.85, 1.87 and 1.87 Å; nearest metal Ga at 2.66 Å", "from_the_defect_Å": 1.19, "in_the_perfect_film": "O at 1.82, 1.84, 1.86 and 1.94 Å; nearest metal Ga at 2.91 Å", "moved_from_there_Å": 1.13, "spin_in_s,_p_and_d": {"r²SCAN": "0.118 0.125 0.009", "LAK": "0.123 0.128 0.008", "HSE06": "0.121 0.129 0.011"}, "isotropic_coupling_MHz": {"r²SCAN": 2298, "LAK": 2398, "HSE06": 2330}, "principal_values_MHz": {"r²SCAN": [2216, 2218, 2460], "LAK": [2310, 2312, 2571], "HSE06": [2245, 2247, 2497]}}, {"nucleus": "¹⁷O of atom 90", "neighbours_(and_how_many_O_each_metal_has)": "Ga at 1.87 Å (3 O), Ga at 1.95 Å (5 O), Ga at 1.95 Å (4 O)", "from_the_defect_Å": 1.91, "in_the_perfect_film": "Ga at 1.84 Å (4 O), Ga at 1.90 Å (5 O), Ga at 2.01 Å (5 O)", "moved_from_there_Å": 0.82, "spin_in_s,_p_and_d": {"r²SCAN": "0.004 0.074 0.000", "LAK": "0.004 0.076 0.000", "HSE06": "0.004 0.073 0.000"}, "isotropic_coupling_MHz": {"r²SCAN": -35.6, "LAK": -38.8, "HSE06": -33.2}, "principal_values_MHz": {"r²SCAN": [-20.2, -20.5, -66.1], "LAK": [-24.0, -24.5, -67.9], "HSE06": [-18.0, -18.2, -63.5]}}, {"nucleus": "¹⁷O of atom 169", "neighbours_(and_how_many_O_each_metal_has)": "Ga at 1.86 Å (4 O), Ga at 1.95 Å (5 O), Ga at 2.15 Å (5 O)", "from_the_defect_Å": 2.62, "in_the_perfect_film": "Ga at 1.83 Å (4 O), Ga at 1.95 Å (5 O), Ga at 2.00 Å (5 O)", "moved_from_there_Å": 0.29, "spin_in_s,_p_and_d": {"r²SCAN": "0.006 0.073 0.000", "LAK": "0.006 0.073 0.000", "HSE06": "0.006 0.071 0.000"}, "isotropic_coupling_MHz": {"r²SCAN": -48.1, "LAK": -50.1, "HSE06": -46.7}, "principal_values_MHz": {"r²SCAN": [-33.3, -33.7, -77.4], "LAK": [-36.1, -36.6, -77.6], "HSE06": [-31.9, -32.3, -75.8]}}, {"nucleus": "⁶⁹Ga of atom 65", "neighbours": "O at 1.86, 1.86, 1.97 and 2.01 Å; nearest metal Ga at 2.66 Å", "from_the_defect_Å": 1.8, "in_the_perfect_film": "O at 1.81, 1.83, 1.84 and 1.89 Å; nearest metal Ga at 2.90 Å", "moved_from_there_Å": 1.0, "spin_in_s,_p_and_d": {"r²SCAN": "0.021 0.030 0.020", "LAK": "0.019 0.029 0.020", "HSE06": "0.022 0.033 0.022"}, "isotropic_coupling_MHz": {"r²SCAN": 398, "LAK": 352, "HSE06": 411}, "principal_values_MHz": {"r²SCAN": [366, 373, 455], "LAK": [318, 324, 414], "HSE06": [378, 384, 472]}}, {"nucleus": "⁶⁹Ga of atom 68", "neighbours": "O at 1.82, 1.83, 1.87 and 1.88 Å; nearest metal Ga at 2.99 Å", "from_the_defect_Å": 4.13, "in_the_perfect_film": "O at 1.82, 1.84, 1.84 and 1.89 Å; nearest metal Ga at 3.04 Å", "moved_from_there_Å": 0.19, "spin_in_s,_p_and_d": {"r²SCAN": "0.002 0.002 0.001", "LAK": "0.002 0.002 0.001", "HSE06": "0.002 0.002 0.001"}, "isotropic_coupling_MHz": {"r²SCAN": 43.9, "LAK": 36.2, "HSE06": 35.9}, "principal_values_MHz": {"r²SCAN": [41.9, 42.7, 47.0], "LAK": [34.2, 35.0, 39.5], "HSE06": [34.0, 34.8, 39.0]}}, {"nucleus": "⁶⁹Ga of atom 47", "neighbours": "O at 1.86, 1.88, 1.89 and 1.92 Å; nearest metal Ga at 2.99 Å", "from_the_defect_Å": 3.99, "in_the_perfect_film": "O at 1.86, 1.89, 1.91 and 1.92 Å; nearest metal Ga at 3.19 Å", "moved_from_there_Å": 0.21, "spin_in_s,_p_and_d": {"r²SCAN": "0.002 0.002 0.001", "LAK": "0.002 0.002 0.001", "HSE06": "0.002 0.002 0.001"}, "isotropic_coupling_MHz": {"r²SCAN": 42.5, "LAK": 37.3, "HSE06": 34.3}, "principal_values_MHz": {"r²SCAN": [40.2, 41.1, 46.1], "LAK": [35.0, 35.8, 41.1], "HSE06": [32.1, 33.0, 37.7]}}], "ESR_pattern's_standard_deviation_mT": {"whole": {"r²SCAN": 93.3, "LAK": 97.0, "HSE06": 94.7}, "without_the_nucleus_that_adds_most": {"r²SCAN": 16.3, "LAK": 14.5, "HSE06": 16.8}}, "run_times": ["r²SCAN single point with spin, and hyperfine couplings, in VASP (180 atoms): 2,006 s on 16 vCPUs (AMD EPYC).", "LAK single point with spin, and hyperfine couplings, in VASP (180 atoms): 1,845 s on 16 vCPUs (Intel Xeon).", "HSE06 single point with spin, and hyperfine couplings, in VASP (180 atoms): 4,580 s on 32 vCPUs (AMD EPYC)."]}